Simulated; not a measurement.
{"formula": "La5In2Ga", "space_group": "Pbam", "property": "relaxed structure and formation energy", "method": {"name": "r²SCAN", "program": "dft", "known_error": "On alloys and other crystals with few anions or none in our tests, it missed measured formation enthalpies by 0.05 eV per atom and volumes by 1.5% on average. Its competing phases and elements may have used any of our builds. Put on one zero, their energies agreed within 0.13 meV per atom in nine of ten, but about one magnetic run in fifty ended in another state."}, "notes": ["A learned potential took the relaxation's first steps, and DFT finished it. No distortion of lower symmetry was looked for, except any that an order of spins or orbitals brings, so the crystal may be unstable against one.", "The hull is built from a list of measured and predicted phases of these elements, in the same method. Most of those were relaxed by a learned potential and then loosely by DFT, which in a few left the potential's cell as it was.", "The states at the Fermi level are averaged over about 0.1 eV.", "A label such as La1 counts that element's sites, in the structure's order.", "The formation energy is relative to double hcp La, tetragonal In and α-Ga.", "Our list of phases has no other structure of this formula, so none was compared."], "structure": {"cell": {"a": 6.987, "b": 13.547, "c": 5.384}, "sites": [["La", "2a", 0, 0, 0], ["La", "4g", 0.1443, 0.2816, 0], ["La", "4h", 0.1415, 0.5891, 0.5], ["In", "4h", 0.1069, 0.8468, 0.5], ["Ga", "2c", 0, 0.5, 0]], "relaxed_in": "r²SCAN", "before_relaxation": {"source": "a calculated one from the Alexandria database", "space_group": "Pbam", "cell": {"a": 6.942, "b": 13.493, "c": 5.412}, "sites": [["La", "2a", 0, 0, 0], ["La", "4g", 0.1402, 0.2804, 0], ["La", "4h", 0.1446, 0.5901, 0.5], ["In", "4h", 0.1126, 0.8478, 0.5], ["Ga", "2c", 0, 0.5, 0]]}}, "values": {"formation_energy_eV_per_atom": -0.537, "energy_above_hull_meV_per_atom": 13, "cohesive_energy_eV_per_atom": 3.95, "band_gap_eV": 0.0, "states_at_fermi_level_per_eV_per_atom": 0.67, "unenhanced_sommerfeld_coefficient_mJ_per_K2_per_mol_of_atoms": 1.59, "density_g_per_cm3": 6.48, "volume_Å3_per_atom": 31.85, "magnetic_order": "none", "dimensions_of_bonding": 3, "is_polar": false, "nearest_neighbours_Å": {"La–Ga": 3.11, "La–In": 3.32}, "neighbours": {"La1": "4 In at 3.48 Å, 2 Ga at 3.49 Å and 8 La (2 at 3.86, 4 at 3.87 and 2 at 3.95 Å)", "La2": "1 Ga at 3.13 Å, 4 In (2 at 3.32 and 2 at 3.65 Å) and 8 La at 3.60 to 4.04 Å", "La3": "2 Ga at 3.11 Å, 7 La (1 at 3.12 and 6 at 3.78 to 4.04 Å) and 4 In at 3.37 to 3.83 Å", "In": "10 La at 3.32 to 3.83 Å", "Ga": "8 La (4 at 3.11, 2 at 3.13 and 2 at 3.49 Å) [cube]"}, "lowest_mixture_of_other_formulas": [{"formula": "La5In3", "space_group": "I4/mcm", "share_of_atoms": 0.667, "formation_energy_eV_per_atom": -0.547, "structure_is_by_analogy": true}, {"formula": "La5Ga3", "space_group": "P4/ncc", "share_of_atoms": 0.333, "formation_energy_eV_per_atom": -0.557, "structure_is_from": "the Materials Project"}], "energy_above_that_mixture_meV_per_atom": 13}, "notes_on_the_results": {"notes": ["No lower state came from starting with parallel or opposed spins."]}, "run_times": {"relaxation_and_ground_state": ["The learned potential PET-MAD, first guess at the structure, which DFT may not use (16 atoms): 15 s on 4 vCPUs (Intel Xeon).", "r²SCAN single point, 3 runs (16 atoms): from 22 s (80 k-points, light settings) to 49 s (24 k-points, spin-polarised) on 4 vCPUs (AMD EPYC), summing to 1.7 min.", "r²SCAN single point, 9 runs: from 18 s (16 atoms, 80 k-points, spin-polarised, light settings) to 25 s (32 atoms, 54 k-points, spin-polarised, light settings) on 16 vCPUs (AMD EPYC), summing to 3.3 min.", "r²SCAN relaxation (16 atoms, 80 k-points, 6 steps): 25 s on 16 vCPUs (AMD EPYC).", "r²SCAN single point with band energies (16 atoms, 80 k-points, bands at 100 k-points): 35 s on 16 vCPUs (AMD EPYC).", "Together these used 77 vCPU-minutes."]}}